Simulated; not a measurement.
{"formula": "Ti4WRh3", "space_group": "P4/mmm", "property": "plasma frequency and Fermi velocity", "method": {"name": "r²SCAN", "program": "The DFT code and BoltzTraP2 26.3.1", "known_error": "In our tests on 28 metals, its plasma frequencies missed the measured ones by 13% in the median and were mostly too high, most of all in the magnets Fe and FeSn, at 1.7 and 2.6 times the measured."}, "notes": ["BoltzTraP2 interpolated the bands from 2736 irreducible k-points. The sums over the Fermi surface are at 300 K, without spin–orbit coupling. The plasma frequency is Drude's, unscreened. All electrons are taken to have one mean free path λ, which isn't calculated. Correlations that make electrons heavier are left out."], "structure": {"cell": {"a": 3.127, "c": 12.287}, "sites": [["Ti", "2g", 0, 0, 0.1244], ["Ti", "2g", 0, 0, 0.3758], ["W", "1c", 0.5, 0.5, 0], ["Rh", "1d", 0.5, 0.5, 0.5], ["Rh", "2h", 0.5, 0.5, 0.258]], "relaxed_in": "r²SCAN", "starting_structure": "a calculated one from the Alexandria database"}, "values": {"plasma_frequency_eV": 4.14, "rms_fermi_velocity_1e5_m_per_s": 3.48, "resistivity_times_mean_free_path_1e-16_ohm_m2": 10.7, "lowest_plasma_frequency_eV": 2.63, "highest_plasma_frequency_eV": 4.71, "resistivity_times_mean_free_path_along_best_axis_1e-16_ohm_m2": 8.22, "resistivity_times_mean_free_path_along_worst_axis_1e-16_ohm_m2": 26.7}, "ground_state": {"method": "r²SCAN", "program": "dft", "energy_above_hull_meV_per_atom": 31, "magnetic_order": "none"}, "notes_on_the_results": {"notes": ["The plasma frequency is 4.71 eV in the ab plane and 2.63 along c, with a root mean square of 4.14. On their own k-mesh, these sums have 0.81 states per eV and atom at the Fermi level.", "The resistivity times λ is 8.22 × 10⁻¹⁶ Ω m² in the ab plane and 26.7 along c, with a harmonic mean of 10.7."]}, "run_times": {"this_property": ["r²SCAN single point with band energies, 2 runs (8 atoms, 392 k-points): 15 s (bands at 84 k-points) and 23 s (bands at 180 k-points) on 4 vCPUs (AMD EPYC).", "r²SCAN single point with band energies, 9 runs (8 atoms, 392 k-points): from 12 s (bands at 320 k-points) to 23 s (bands at 1,080 k-points) on 16 vCPUs, summing to 2.4 min.", "BoltzTraP2, band interpolation and Boltzmann transport, 5 runs (8 atoms, 9 bands): from 4 s (180 irreducible k-points) to 75 s (2,736 irreducible k-points) on 4 vCPUs (AMD EPYC), summing to 1.7 min.", "Together these used 47 vCPU-minutes."]}}